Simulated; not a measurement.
{"formula": "Y2MnO4(AsO4)", "space_group": "I-4m2", "property": "effective masses", "method": {"name": "r²SCAN+U without spin–orbit coupling or phonons, as the bare bands' conductivity masses, averaged over each edge's carriers at 300 K", "program": "The DFT code and BoltzTraP2 26.3.1"}, "notes": ["A carrier's mass is the harmonic mean over directions.", "The distance to the next band is the least at one k-point, among the states within 0.1 eV of the edge.", "The masses are averaged over magnetic domains.", "The moments are held in their order, which a real crystal may have lost at 300 K. Another order, even of nearly the same energy, can halve or double a heavy mass.", "These masses can depend strongly on the U, and with the same U two codes differed by a quarter in one of our tests. Real carriers in such a crystal may hop as small polarons, which are left out.", "The remaining notes are on the crystal's structure and ground state.", "In our tests on oxides, the gap in r²SCAN with a U missed measured ones by 0.5 eV on average, and was about as often too wide as too narrow.", "r²SCAN+U can choose the wrong magnetic order, or give one to a crystal that really has none."], "caution": "Some of these results are doubtful; see the notes after them.", "values": {"electron_mass_mₑ": 11, "electron_masses_by_direction_mₑ": {"in the ab plane": 17, "along c": 6.3}, "electron_density_of_states_mass_mₑ": 12, "effective_density_of_conduction_states_at_300_K_per_cm3": 1.1e+21, "distance_to_the_next_conduction_band_of_its_spin_eV": 0.41, "hole_mass_mₑ": 16, "hole_masses_by_direction_mₑ": {"in the ab plane": 14, "along c": 20}, "hole_density_of_states_mass_mₑ": 10, "effective_density_of_valence_states_at_300_K_per_cm3": 8.5e+20, "distance_to_the_next_valence_band_of_its_spin_eV": 0.18}, "structure": {"cell": {"a": 7.086, "c": 6.256}, "sites": [["Y", "2a", 0, 0, 0], ["Y", "2c", 0, 0.5, 0.25], ["Mn", "2b", 0, 0, 0.5], ["As", "2d", 0, 0.5, 0.75], ["O", "8i", 0.1812, 0, 0.6748], ["O", "8i", 0.3189, 0, 0.0749]], "relaxed_in": "r²SCAN+U (U = 1.7 eV on Mn)", "starting_structure": "a calculated one, made by putting other elements into a structure from the Materials Project or the Crystallography Open Database and relaxing it with the learned potential PET-OMat"}, "ground_state": {"method": "r²SCAN+U", "program": "dft", "energy_above_hull_meV_per_atom": 67, "magnetic_order": "antiferromagnetic"}, "notes_on_the_results": {"notes": ["The gap of these bands, 1.88 eV, is well under HSE06's, 3.29, but HSE06 can overstate the gaps of such compounds, so either may be the nearer.", "The magnetic cell is twice as large as the crystal's primitive cell. That folds the bands, so the next band can be the same one, brought from another wavevector."], "on_the_method": {"known_error": "We have no test on magnets or on bands as narrow as its electrons' and holes', whose masses depend strongly on the functional and the U, and whose real carriers often hop as small polarons."}}, "run_times": {"this_property": ["r²SCAN+U single point with band energies, 5 runs (24 atoms, 128 k-points, spin-polarised): from 32 s (bands at 1 k-point) to 2.9 min (bands at 320 k-points) on 16 vCPUs (AMD EPYC), summing to 8.6 min.", "BoltzTraP2, band interpolation and Boltzmann transport (24 atoms, 6 bands, 253 irreducible k-points): 5 s on 4 vCPUs (AMD EPYC).", "Together these used 2.3 vCPU-hours."]}}